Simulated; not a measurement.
{"formula": "CuGaSe2", "space_group": "I-42d", "property": "the elastic constants, and the bulk, shear and Young's moduli", "method": {"name": "small strains, starting from the crystal as relaxed in rVV10", "program": "VASP 6.6.1", "run_in": "rVV10", "as_run": ["VASP strained the relaxed crystal, in rVV10."], "in_general": "The cell is strained slightly along each independent direction, its atoms are relaxed, and the elastic constants are read from the stresses, in the ground state's own method and magnetic order. The moduli are Hill's means for a dense polycrystal at 0 K. They say how a perfect crystal gives at first, and nothing of when it yields or breaks. Our DFT code, VASP or ABINIT gives the forces and stresses, and our own scripts fit the constants to them. Outside our DFT code they also relax the atoms, and they correct VASP's stress for its cutoff."}, "notes": ["VASP strained the relaxed crystal, in rVV10."], "structure": {"cell": {"a": 5.714, "c": 11.343}, "sites": [["Cu", "4a", 0, 0, 0], ["Ga", "4b", 0, 0, 0.5], ["Se", "8d", 0.2432, 0.25, 0.125]], "relaxed_in": "rVV10", "starting_structure": "a measured one from the Crystallography Open Database"}, "values": {"bulk_modulus_in_GPa": 59, "shear_modulus_in_GPa": 27, "Young's_modulus_in_GPa": 69}, "notes_on_the_results": {"notes": ["Elastic constants in GPa (atoms relaxed under strains of about 2%, x along a and y in the plane of a and b): C₁₁ = 81.5, C₁₂ = 48.6, C₁₃ = 48.4, C₃₃ = 80.8, C₄₄ = 36.7, C₆₆ = 37.1.", "A polycrystal, by Hill's mean: bulk modulus 59.4 GPa, shear modulus 26.6 GPa, Young's modulus 69.5 GPa, Poisson's ratio 0.31."]}, "run_times": {"this_calculation": ["The learned potential PET-OMat, finite-difference Hessian to precondition DFT's relaxation, 4 runs (8 atoms): 7 to 10 s each on 4 vCPUs, summing to 35 s.", "VASP, rVV10 relaxation in a fixed cell for the elastic constants, 4 runs (8 atoms, 12×12×12 k-mesh): from 6.4 min (2 steps) to 29 min (3 steps) on 16 vCPUs (AMD EPYC), summing to 65 min.", "Together these used 17 vCPU-hours."]}}